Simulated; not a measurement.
{"material": "amorphous Si₇₉C₂₁ at 2.414 g/cm³", "nominal_atomic_percent": {"C": 21.0, "Si": 79.0}, "how_its_cells_were_made": "Learned potentials (NEPs) cooled 6 melts of about 100 atoms (starting temperature 2800 to 3200 K) at 6.1 to 7.1 K/ps, at the stated density. Of several coolings of each, the amorphous one of lowest energy was annealed by the learned potential PET-MAD. The amorphous ones were 5 from the NEP fitted to PBEsol. VASP, in r²SCAN+rVV10 without spin, then relaxed each glass's atoms at 0 K. Springs hindered gas molecules from forming while it was hot. The density is an input. So fast a quench leaves far more dangling bonds than a real film has, and the composition may really crystallise or unmix.", "remarks": ["Some of these results are doubtful; see the notes after them."], "cell": "Number 4 of 5. One cell's values scatter about the glass's.", "atoms_in_the_cell": {"C": 21, "Si": 79}, "structure": {"method": "A learned potential's quench, last relaxed in r²SCAN+rVV10 by our DFT code.", "cubic_cell_side_angstrom": 11.934, "positions_angstrom": {"C": [[8.37, 6.84, 11.67], [8.0, 6.19, 2.77], [9.82, 8.01, 4.46], [8.38, 11.11, 0.99], [10.88, 10.22, 2.76], [11.4, 11.75, 0.25], [9.95, 4.58, 0.93], [0.77, 11.48, 4.78], [9.09, 7.04, 8.84], [3.69, 7.6, 1.83], [1.1, 8.35, 3.45], [10.2, 9.3, 10.84], [10.8, 5.22, 3.81], [3.59, 10.23, 4.06], [10.55, 7.48, 1.59], [0.99, 8.95, 0.51], [9.02, 0.14, 10.25], [7.23, 9.43, 10.67], [11.42, 6.61, 10.76], [1.62, 11.32, 2.26], [1.04, 5.85, 1.4]], "Si": [[1.75, 7.7, 1.74], [3.28, 1.41, 5.67], [6.79, 5.73, 11.89], [9.2, 5.16, 9.2], [0.33, 5.31, 5.09], [7.47, 0.91, 0.77], [4.63, 1.22, 7.59], [4.16, 9.53, 5.75], [1.78, 10.19, 3.75], [7.75, 11.45, 7.58], [7.84, 3.32, 9.07], [11.09, 8.43, 3.11], [2.26, 4.52, 2.16], [10.95, 11.0, 4.52], [8.09, 4.6, 1.7], [3.83, 6.14, 3.15], [7.96, 3.17, 6.73], [9.89, 11.8, 8.58], [2.51, 2.56, 0.68], [0.94, 0.82, 3.28], [10.32, 3.02, 6.44], [0.69, 11.6, 10.66], [3.98, 1.95, 10.86], [4.67, 7.12, 0.18], [0.72, 3.28, 11.09], [7.28, 11.2, 9.91], [8.73, 1.87, 10.89], [3.05, 0.45, 1.77], [11.32, 8.15, 11.85], [6.36, 6.27, 3.89], [5.63, 0.3, 11.36], [8.62, 7.52, 1.47], [0.25, 10.53, 1.4], [10.54, 2.96, 0.14], [11.53, 1.32, 7.61], [3.53, 9.4, 9.42], [1.92, 6.99, 4.57], [11.05, 6.84, 8.84], [4.2, 10.71, 0.6], [8.27, 9.25, 4.21], [7.59, 2.28, 2.69], [1.4, 0.16, 6.42], [8.17, 9.43, 6.56], [7.79, 7.26, 7.46], [3.11, 3.13, 7.8], [3.21, 3.74, 5.47], [5.57, 8.58, 10.39], [2.38, 0.9, 9.43], [4.15, 0.15, 3.87], [10.37, 9.09, 5.96], [3.49, 7.2, 8.51], [4.46, 9.27, 2.55], [6.22, 4.86, 9.78], [9.76, 11.03, 11.61], [9.82, 5.68, 11.34], [11.14, 5.69, 1.97], [6.48, 0.65, 4.02], [4.09, 4.01, 9.76], [8.66, 8.21, 10.4], [3.13, 6.01, 10.56], [6.03, 8.58, 4.21], [11.27, 10.06, 9.35], [0.97, 5.61, 11.42], [11.55, 4.83, 7.46], [2.24, 9.93, 11.33], [7.28, 9.55, 0.71], [0.85, 3.02, 8.7], [6.69, 1.22, 6.3], [3.3, 11.12, 7.68], [7.66, 5.48, 5.83], [1.34, 3.2, 3.98], [9.26, 6.22, 4.25], [9.66, 1.26, 3.36], [2.38, 8.0, 6.63], [10.89, 3.31, 4.17], [0.16, 8.6, 7.59], [5.83, 6.93, 8.7], [11.21, 1.23, 1.53], [9.11, 10.87, 2.68]]}}, "density": {"method": "It's an input.", "g_per_cm3": 2.41}, "pressure": {"method": "The static pressure at that density, in r²SCAN+rVV10 by our DFT code.", "known_error": "It was within 1.5 GPa of VASP's in 19 films. It depends on the quench, and isn't a prediction of a deposited film's stress.", "gpa": -4.1}, "thermal_conductivity": {"method": "Calculated by the harmonic theory of Allen and Feldman, in r²SCAN+rVV10 without spin, by our plane-wave PAW DFT code. That relaxed the cell's atoms again at its volume, to 0.003 eV/Å, and found its force constants by perturbation theory, at 500 eV and the k-point (¼, ¼, ¼). They were interpolated to 4×4×4 wavevectors. The long-ranged forces of the Born charges are left out in this cell, where the filled and empty levels at that k-point, which may be a defect's, lie within 0.5 eV, and the levels there are smeared by 0.05 eV. A mode's diffusivity sums its couplings to the others by the heat flux, and we gave that sum's delta function a Gaussian's standard deviation of 1.2 meV, which is four spacings of the lower half of the modes. The modes have Bose–Einstein statistics, and the structure is frozen at every temperature. Anharmonicity, the long free paths of sound waves, any electrons' heat and a film's interfaces are left out.", "known_error": "It failed its check, and can read far too low. For 17 films of silicon nitride, silicon and carbon at room temperature, it gave a median 0.7 of the measured value, and 0.4 to 1.0 for eight in ten. It told them apart no better than one constant does. Hydrogenated silicon came out at a third of the measured value, and a bulk diamond-like carbon at under a tenth. Three carbon films read 0.8 to 1.5 at room temperature, and 0.4 to 0.9 at 100 K.", "cautions": ["Some of these results are doubtful; see the notes after them."], "at_300_k_w_per_m_k": 0.697, "along_x_y_and_z_at_300_k_w_per_m_k": [0.678, 0.699, 0.714], "by_temperature_w_per_m_k": {"100 K": 0.372, "150 K": 0.52, "200 K": 0.609, "250 K": 0.663, "300 K": 0.697, "400 K": 0.736, "500 K": 0.756, "600 K": 0.767}, "notes_on_the_results": {"cautions": ["In this cell, halving or doubling the Gaussian changes the value at 100 K by 12%."]}}, "notes_on_the_results": {"remarks": ["1 of the 6 melts ended with crystallites or stacked layers, and is left out."]}, "run_times": ["r²SCAN+rVV10 relaxation, perturbation theory and Allen–Feldman sums in our DFT code (100 atoms): 625 s on 16 vCPUs (AMD EPYC)."]}